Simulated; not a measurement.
{"material": "amorphous SiO₂/largely crystalline HfO₂ with an oxide layer of 50% Ba and 50% Tl, at 10.9×10¹⁴ cations/cm²", "family": "thinner and thicker dipole layers between amorphous silica and largely crystalline hafnia", "design": {"dopant": "Tl", "codopant": "Ba", "share": 50, "cations": 12}, "added_cations_1e14_per_cm2": {"Ba": 5.44, "Tl": 5.44}, "method": "Learned potentials made this structure. NEP89 quenched the two films, and PET-MAD relaxed them, and then, with every mass set to 25 u, melted the middle of the stack at 5000 K, held it at 3200 K for 4.5 ps, cooled it to 1400 K in 9 ps and then to 100 K, and relaxed it. r²SCAN at 500 eV (PAW, Γ point, dipole correction) then relaxed it for up to 12 steps, towards 0.12 eV/Å. Atoms tagged 0 stayed where the potentials put them, and those tagged 2 moved as one body. The undoped stacks' and crystalline oxides' values were calculated beforehand in the DFT code, with the same PAW files. A threshold shift is the vacuum step of a blank, which is the same stack with a layer of HfO₂, less this stack's. The blank's layer has as many cations as this one. What HSE06 adds to the blank is taken from a blank with eight. No cell was tested for whether bonds still join the silica to the hafnia.", "check_against_measurements": "At this dose the method failed its check. With La, Al and Y, mean shifts from the blank were 0.37 V off, where predicting no shift gives 0.29, though the three came out in the measured order. From the stack with no layer, which wasn't the check's zero, they were 0.20 V off. The measured values were interpolated or scaled from other doses, and the other elements and quantities are unchecked at this one. No measured shift was compared for Ba. No measured shift was compared for Tl.", "limits": "There is no silicon channel, gate metal or fixed charge, and the layer was put at the interface by hand. The potentials have no explicit long-range electrostatics. PET-MAD's energies favour large dipoles more than r²SCAN's do, so it probably exaggerates differences between layers. The slab's free faces can set its gap. The melt's height is fixed by an assumed volume for each oxide, which the added thickness mostly repeats.", "note": "This is one small glass. Its step scatters from glass to glass by 0.6 to 1.2 V, depending on the layer, so only the mean of many is a prediction. A state's shares are as the DFT code divides it among the atoms, and another division would give other shares.", "zero_of_the_shifts": "The blank only adds HfO₂ to HfO₂, which should shift nothing, yet its vacuum step lies 0.41 ± 0.05 V from that of the stack with no layer, for an unknown cause. So the zero of these shifts is unsure by about that much, and those from the blank were mostly more negative than the measured ones.", "threshold_shift_of_all_cells_V": {"mean": -1.543, "standard_error": 0.081, "cells": 124, "mean_from_the_stack_with_no_layer": -1.138}, "r2SCAN": {"vacuum_step_hafnia_less_silica_eV": -0.048, "slab_gap_eV": 2.457, "highest_filled_state_shares": {"O": 0.63, "Si": 0.0, "Hf": 0.02, "Ba": 0.04, "Tl": 0.31}, "lowest_empty_state_shares": {"O": 0.25, "Si": 0.0, "Hf": 0.02, "Ba": 0.1, "Tl": 0.63}, "threshold_shift_V": -2.203, "largest_force_left_eV_per_angstrom": 0.167, "dopants": {"Ba": {"effective_coordination_number": 5.04, "oxygen_bond_angstrom": 2.678, "share_of_its_oxygens_on_Si": 0.56, "share_of_its_oxygens_on_Hf": 0.41}, "Tl": {"effective_coordination_number": 2.9, "oxygen_bond_angstrom": 2.5, "share_of_its_oxygens_on_Si": 0.41, "share_of_its_oxygens_on_Hf": 0.53}}, "Si_O_Si_bridges": 44, "oxygens_on_one_Si": 8, "O_O_bonds": 0}, "structure_from_the_learned_potentials": {"cell_angstrom": [10.5, 10.5, 31.0], "elements": "O O O O O Si Si Si Si O Si Si O O O O O O O O Si Si O O Si Si O O O O Si O O Si Si O O Si O O Si Si Si Si O Si O O O O O O Si Si O O O Si O O O O O Si O O O O O Si O O Hf O Hf Hf Hf Hf O O O O O O O O O O O Hf O O O O O O O O O O O O O O Hf Hf Hf O O O O O Hf Hf Hf O O O O O Hf Hf Hf Hf Hf Hf O Hf O Hf Hf O O O O O Hf Hf O O Hf O O O Ba Ba Ba Ba O Tl Tl O Ba Ba O O O O O Tl O O Tl Tl Tl", "tags": "011010011110010011100101011000111100001111111011100001110000000000111001221111211121211221222121121212211212212121211212122122221122111121222112111111111111111111111", "positions_angstrom": [[1.5, 6.109, 8.716], [5.981, 1.504, 13.512], [6.534, 6.93, 14.118], [9.453, 1.032, 5.39], [5.854, 7.479, 11.615], [4.208, 8.184, 6.395], [9.647, 2.476, 6.184], [5.846, 7.982, 13.163], [0.921, 7.941, 11.736], [4.394, 10.286, 12.133], [6.903, 4.171, 9.519], [3.072, 6.487, 8.583], [7.533, 4.379, 8.086], [1.32, 1.26, 12.416], [8.498, 3.562, 5.771], [2.8, 2.696, 7.709], [2.056, 1.486, 9.901], [7.966, 3.448, 10.53], [3.258, 2.434, 13.709], [9.347, 2.106, 7.748], [7.524, 4.675, 6.499], [8.942, 2.176, 10.975], [7.769, 8.031, 7.828], [10.438, 2.837, 10.771], [6.704, 9.218, 7.858], [0.122, 6.881, 9.113], [6.636, 9.451, 13.005], [3.265, 4.152, 5.624], [8.193, 6.123, 6.115], [9.105, 8.671, 5.588], [1.981, 1.386, 13.92], [2.31, 3.557, 11.622], [9.02, 0.82, 9.912], [3.774, 3.162, 12.309], [9.963, 10.041, 5.901], [0.976, 9.902, 5.382], [5.645, 8.907, 6.673], [2.952, 1.328, 8.573], [4.357, 2.169, 11.191], [2.752, 10.415, 14.193], [5.503, 7.084, 10.089], [3.337, 9.466, 13.005], [5.903, 0.358, 12.441], [1.402, 2.278, 11.148], [9.462, 6.189, 9.952], [2.338, 2.895, 6.152], [6.364, 0.682, 10.849], [3.912, 6.775, 9.966], [6.31, 5.653, 9.907], [3.351, 7.867, 7.748], [0.69, 3.065, 6.02], [9.98, 10.101, 7.523], [4.397, 5.188, 6.262], [5.301, 1.62, 10.01], [5.966, 8.489, 9.263], [10.098, 8.387, 12.516], [5.934, 4.643, 6.059], [2.359, 10.478, 5.997], [3.961, 5.355, 7.831], [3.424, 9.337, 5.575], [2.252, 0.192, 7.629], [2.692, 1.472, 5.402], [4.458, 0.77, 8.837], [8.807, 7.499, 6.721], [10.143, 7.243, 7.585], [4.354, 6.725, 5.648], [0.61, 8.145, 10.089], [4.66, 4.405, 12.715], [5.821, 2.967, 9.299], [9.003, 0.622, 8.305], [7.481, 0.161, 7.875], [2.201, 8.896, 12.068], [3.953, 5.046, 25.19], [5.103, 3.294, 25.614], [7.996, 8.532, 21.468], [5.289, 6.923, 20.356], [0.056, 6.722, 20.312], [0.092, 10.338, 20.134], [10.353, 3.304, 25.618], [1.209, 8.542, 19.986], [3.84, 8.152, 19.623], [9.544, 4.849, 20.352], [2.661, 3.302, 25.565], [1.364, 6.444, 12.142], [5.423, 5.046, 23.8], [9.931, 1.847, 20.738], [7.074, 5.906, 19.6], [5.422, 8.547, 23.798], [10.349, 10.303, 25.613], [7.711, 0.067, 17.892], [7.907, 10.302, 25.564], [7.949, 8.551, 23.607], [5.424, 1.549, 23.796], [3.967, 10.111, 21.478], [2.658, 10.299, 25.561], [1.478, 10.29, 21.963], [1.451, 6.751, 21.939], [2.702, 1.554, 23.606], [3.969, 6.907, 21.869], [2.7, 8.553, 23.601], [2.075, 3.3, 21.764], [5.1, 10.298, 25.611], [5.098, 6.796, 25.613], [6.642, 6.807, 21.975], [8.263, 6.976, 18.172], [1.288, 10.304, 24.088], [5.51, 0.046, 20.212], [7.951, 5.05, 23.609], [10.349, 6.8, 25.614], [10.172, 6.463, 18.226], [7.906, 6.804, 25.564], [7.847, 8.673, 17.203], [6.542, 3.298, 24.089], [8.195, 1.48, 21.514], [1.291, 3.304, 24.09], [7.267, 1.158, 19.729], [6.735, 10.384, 21.964], [7.953, 1.553, 23.608], [9.646, 0.287, 18.448], [7.91, 3.302, 25.565], [2.83, 5.171, 21.378], [3.951, 8.547, 25.187], [9.201, 8.551, 25.192], [7.992, 5.218, 21.462], [6.537, 6.798, 24.089], [9.204, 5.05, 25.193], [2.657, 6.803, 25.557], [3.956, 1.548, 25.189], [4.426, 5.079, 20.116], [2.792, 1.4, 21.358], [6.539, 10.299, 24.088], [0.172, 8.553, 23.802], [7.214, 3.332, 21.79], [7.482, 1.362, 16.509], [5.515, 0.06, 18.186], [5.258, 3.886, 16.157], [9.205, 1.553, 25.193], [2.711, 8.52, 21.419], [0.174, 1.557, 23.802], [2.702, 5.048, 23.604], [1.286, 6.802, 24.085], [9.198, 6.861, 21.868], [4.483, 1.834, 20.357], [0.172, 5.052, 23.8], [6.907, 3.944, 14.234], [0.282, 3.186, 18.861], [2.938, 5.76, 13.902], [8.398, 8.835, 10.882], [6.496, 8.64, 20.042], [9.727, 5.288, 12.1], [2.917, 9.789, 17.969], [9.131, 8.244, 19.779], [4.933, 1.398, 15.862], [5.952, 3.452, 18.766], [9.226, 10.121, 21.629], [1.788, 0.99, 19.647], [7.735, 5.766, 16.715], [8.627, 1.678, 12.424], [1.029, 1.787, 15.092], [8.919, 7.504, 15.018], [4.257, 8.232, 13.651], [1.687, 5.443, 19.745], [9.342, 0.54, 14.557], [2.12, 6.57, 17.72], [5.464, 6.285, 16.486]]}, "structure_after_r2SCAN": {"cell_angstrom": [10.5, 10.5, 31.0], "elements": "O O O O O Si Si Si Si O Si Si O O O O O O O O Si Si O O Si Si O O O O Si O O Si Si O O Si O O Si Si Si Si O Si O O O O O O Si Si O O O Si O O O O O Si O O O O O Si O O Hf O Hf Hf Hf Hf O O O O O O O O O O O Hf O O O O O O O O O O O O O O Hf Hf Hf O O O O O Hf Hf Hf O O O O O Hf Hf Hf Hf Hf Hf O Hf O Hf Hf O O O O O Hf Hf O O Hf O O O Ba Ba Ba Ba O Tl Tl O Ba Ba O O O O O Tl O O Tl Tl Tl", "tags": "011010011110010011100101011000111100001111111011100001110000000000111001221111211121211221222121121212211212212121211212122122221122111121222112111111111111111111111", "positions_angstrom": [[1.5, 6.109, 8.716], [5.936, 1.441, 13.471], [6.709, 6.951, 14.046], [9.453, 1.032, 5.39], [5.796, 7.468, 11.624], [4.208, 8.184, 6.395], [9.647, 2.476, 6.184], [5.958, 7.995, 13.161], [0.942, 7.953, 11.635], [4.408, 10.236, 12.062], [6.899, 4.172, 9.52], [3.072, 6.487, 8.583], [7.533, 4.379, 8.086], [1.325, 1.218, 12.391], [8.498, 3.562, 5.771], [2.8, 2.696, 7.709], [2.06, 1.51, 9.896], [7.99, 3.44, 10.486], [3.291, 2.284, 13.732], [9.347, 2.106, 7.748], [7.524, 4.675, 6.499], [8.969, 2.186, 10.971], [7.769, 8.031, 7.828], [10.468, 2.85, 10.788], [6.704, 9.218, 7.858], [0.139, 6.921, 9.107], [6.712, 9.458, 12.902], [3.265, 4.152, 5.624], [8.193, 6.123, 6.115], [9.105, 8.671, 5.588], [1.975, 1.3, 13.905], [2.365, 3.527, 11.705], [9.043, 0.828, 9.909], [3.836, 3.065, 12.39], [9.963, 10.041, 5.901], [0.976, 9.902, 5.382], [5.645, 8.907, 6.673], [2.952, 1.328, 8.573], [4.357, 2.128, 11.188], [2.704, 10.302, 14.131], [5.501, 7.086, 10.091], [3.41, 9.405, 12.985], [5.914, 0.329, 12.373], [1.434, 2.288, 11.17], [9.429, 6.322, 9.948], [2.338, 2.895, 6.152], [6.384, 0.68, 10.797], [3.908, 6.758, 9.97], [6.312, 5.657, 9.905], [3.351, 7.867, 7.748], [0.69, 3.065, 6.02], [9.98, 10.101, 7.523], [4.397, 5.188, 6.262], [5.301, 1.624, 10.001], [5.958, 8.484, 9.256], [10.218, 8.572, 12.434], [5.934, 4.643, 6.059], [2.359, 10.478, 5.997], [3.961, 5.355, 7.831], [3.424, 9.337, 5.575], [2.252, 0.192, 7.629], [2.692, 1.472, 5.402], [4.458, 0.77, 8.837], [8.807, 7.499, 6.721], [10.143, 7.243, 7.585], [4.354, 6.725, 5.648], [0.677, 8.221, 9.998], [4.749, 4.285, 12.782], [5.811, 2.978, 9.295], [9.003, 0.622, 8.305], [7.481, 0.161, 7.875], [2.383, 8.602, 12.084], [4.076, 4.66, 24.853], [5.226, 2.909, 25.278], [8.21, 8.174, 21.158], [5.506, 6.519, 20.079], [0.252, 6.362, 19.97], [0.219, 9.912, 19.838], [10.476, 2.919, 25.282], [1.53, 8.163, 19.603], [4.327, 8.142, 19.495], [9.834, 4.44, 20.129], [2.784, 2.917, 25.229], [1.183, 6.387, 11.898], [5.546, 4.66, 23.464], [10.049, 1.446, 20.434], [7.277, 5.436, 19.368], [5.545, 8.162, 23.461], [10.472, 9.918, 25.277], [7.867, -0.156, 17.567], [8.03, 9.916, 25.227], [8.072, 8.166, 23.27], [5.547, 1.163, 23.459], [4.135, 9.818, 21.353], [2.781, 9.914, 25.224], [1.604, 9.902, 21.614], [1.603, 6.376, 21.589], [2.825, 1.169, 23.269], [4.109, 6.53, 21.507], [2.823, 8.167, 23.265], [2.28, 2.93, 21.331], [5.223, 9.912, 25.274], [5.22, 6.41, 25.276], [6.806, 6.45, 21.653], [8.244, 6.846, 18.006], [1.411, 9.918, 23.751], [5.582, -0.511, 19.846], [8.074, 4.664, 23.272], [10.472, 6.415, 25.278], [10.126, 6.148, 17.951], [8.029, 6.419, 25.227], [8.122, 8.477, 16.835], [6.664, 2.913, 23.752], [8.315, 1.065, 21.188], [1.414, 2.919, 23.753], [7.388, 0.698, 19.429], [6.848, 9.881, 21.576], [8.076, 1.168, 23.271], [9.819, 0.026, 18.142], [8.033, 2.916, 25.229], [2.952, 4.82, 20.985], [4.074, 8.162, 24.85], [9.324, 8.165, 24.855], [8.221, 4.811, 21.136], [6.66, 6.412, 23.753], [9.327, 4.665, 24.856], [2.78, 6.417, 25.22], [4.079, 1.162, 24.853], [4.585, 4.737, 19.772], [2.954, 1.003, 21.008], [6.662, 9.914, 23.752], [0.295, 8.167, 23.465], [7.367, 2.941, 21.427], [7.61, 1.253, 16.275], [5.738, -0.373, 17.808], [5.381, 3.535, 16.182], [9.328, 1.168, 24.856], [2.929, 8.207, 21.14], [0.297, 1.171, 23.466], [2.825, 4.662, 23.267], [1.409, 6.416, 23.749], [9.366, 6.506, 21.5], [4.62, 1.309, 19.91], [0.295, 4.666, 23.463], [7.151, 3.567, 14.37], [0.487, 2.673, 18.561], [3.029, 5.935, 13.422], [8.431, 8.828, 10.865], [6.917, 8.079, 19.494], [9.61, 5.278, 12.07], [2.878, 9.13, 17.68], [9.489, 8.044, 19.521], [4.9, 1.099, 15.832], [6.168, 3.028, 18.634], [9.389, 9.77, 21.397], [1.944, 0.548, 19.308], [7.646, 5.674, 16.546], [8.63, 1.714, 12.423], [1.028, 1.691, 15.084], [9.029, 7.146, 14.931], [4.41, 8.3, 13.72], [1.872, 5.145, 19.294], [9.445, 0.255, 14.448], [1.718, 5.832, 17.005], [5.314, 5.839, 16.391]]}, "run_times": ["melt and quench of 2 cells with the learned potential PET-MAD, 64 runs (165 atoms): 3,746 to 5,618 s each on 4 vCPUs (AMD EPYC).", "r²SCAN relaxation, 124 runs (165 atoms): 135 to 843 s each on 16 vCPUs (AMD EPYC, Intel Xeon).", "HSE06 single point, 4 runs (165 atoms): 507 to 550 s each on 16 vCPUs (AMD EPYC)."]}